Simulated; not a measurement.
{"formula": "YRu2Zn20", "space_group": "Fd-3m", "property": "Mössbauer parameters", "of": {"nucleus": "99Ru"}, "method": {"name": "r²SCAN", "program": "dft", "known_error": "In our tests its isomer shifts missed 11 measured ones by 0.06 mm/s on average, of a range of 1.9."}, "notes": ["The parameters are for atoms at rest. Velocities are for the γ ray of 89.4 keV. The coupling is eQVzz, for the excited level's tabulated quadrupole moment Q of +231 mb (Stone, IAEA, INDC(NDS)-0833, 2021).", "The isomer shift is against Ru metal, from the density at the nucleus by a straight line that is fitted to the measured shifts of 11 sites. Four of those are complex ions, which we calculated in salts of our own choice. We haven't compared this nucleus's calculated couplings with measured ones."], "values": {"sites": {"Ru": {"isomer_shift_mm_per_s": -0.44, "quadrupole_coupling_mm_per_s": -0.65, "Vzz_1e21_V_per_m2": -8.37, "asymmetry": 0, "Vzz_axis": "along ⟨111⟩"}}}, "structure": {"origin_choice": 2, "cell": {"a": 14.063}, "sites": [["Y", "8a", 0.125, 0.125, 0.125], ["Ru", "16d", 0.5, 0.5, 0.5], ["Zn", "16c", 0, 0, 0], ["Zn", "48f", 0.4882, 0.125, 0.125], ["Zn", "96g", 0.0592, 0.0592, 0.3253]], "relaxed_in": "r²SCAN", "starting_structure": "a calculated one from the Materials Project"}, "ground_state": {"method": "r²SCAN", "program": "dft", "energy_above_hull_meV_per_atom": 8, "magnetic_order": "none"}, "notes_on_the_results": {"notes": ["By Löwdin's projections, Ru's d orbitals hold 8.14 electrons, and dxy + dx²−y² − (dxz + dyz)/2 − dz² is −0.05, with z along the axis of Vzz. These counts move charge from anions to cations, so they compare only between sites with like neighbours, and to about 0.03 electron. A positive imbalance makes Vzz more positive, but uneven p orbitals, which aren't counted, often outweigh it."]}, "run_times": {"this_property": ["r²SCAN single point with electric field gradients, 2 runs (46 atoms): 21 s (5×5×5 k-mesh) and 33 s (6×6×6 k-mesh) on 16 vCPUs (AMD EPYC).", "r²SCAN single point (46 atoms, 5×5×5 k-mesh): 38 s on 16 vCPUs (AMD EPYC).", "Together these used 25 vCPU-minutes."]}}